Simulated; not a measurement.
{"formula": "Sr4CoMn2O9", "space_group": "P1", "property": "a calculation that gave no result", "of": {"calculation": "the phonons' Boltzmann equation", "settings": {"functional": "r2SCAN+U", "temperature": 300, "grain": 100}}, "method": {"name": "the phonons' Boltzmann equation, for the crystal as relaxed in r²SCAN+U (U = 2.3 eV on Co and 1.7 eV on Mn)", "program": "dft"}, "notes": ["The remaining notes are on the crystal's structure and ground state.", "In our tests on oxides, the gap in r²SCAN with a U missed measured ones by 0.5 eV on average, and was about as often too wide as too narrow.", "r²SCAN+U can choose the wrong magnetic order, or give one to a crystal that really has none.", "With a U, an order of the d orbitals can distort a crystal far more than it really does."], "caution": "Some of these results are doubtful; see the notes after them.", "structure": {"cell": {"a": 7.796, "b": 9.582, "c": 9.584, "alpha": 60.03, "beta": 89.94, "gamma": 89.97}, "sites": [["Sr", "1a", 0, 0, 0], ["Sr", "1a", 0.0004, 0.2844, 0.3549], ["Sr", "1a", 0.2467, 0.974, 0.3633], ["Sr", "1a", 0.249, 0.6487, 0.0162], ["Sr", "1a", 0.2498, 0.3028, 0.6912], ["Sr", "1a", 0.4962, 0.3105, 0.3807], ["Sr", "1a", 0.4962, 0.9505, 0.025], ["Sr", "1a", 0.4976, 0.6658, 0.6656], ["Sr", "1a", 0.7473, 0.3346, 0.691], ["Sr", "1a", 0.7482, 0.618, 0.0471], ["Sr", "1a", 0.7499, 0.974, 0.3326], ["Sr", "1a", 0.9992, 0.6418, 0.7141], ["Co", "1a", 0.5089, 0.3069, 0.0285], ["Co", "1a", 0.746, 0.9807, 0.6897], ["Co", "1a", 0.9878, 0.637, 0.3573], ["Mn", "1a", 0.0851, 0.9755, 0.6894], ["Mn", "1a", 0.1736, 0.3095, 0.0222], ["Mn", "1a", 0.323, 0.6429, 0.3564], ["Mn", "1a", 0.4114, 0.9748, 0.6903], ["Mn", "1a", 0.6531, 0.6427, 0.3564], ["Mn", "1a", 0.8435, 0.3089, 0.0227], ["O", "1a", 0.0064, 0.4562, 0.0392], ["O", "1a", 0.0066, 0.1459, 0.17], ["O", "1a", 0.0066, 0.3251, 0.8597], ["O", "1a", 0.1857, 0.4796, 0.371], ["O", "1a", 0.1861, 0.6582, 0.504], ["O", "1a", 0.1871, 0.7914, 0.1935], ["O", "1a", 0.2479, 0.9757, 0.8414], ["O", "1a", 0.249, 0.1273, 0.5382], ["O", "1a", 0.2487, 0.824, 0.6898], ["O", "1a", 0.3098, 0.472, 0.8739], ["O", "1a", 0.3105, 0.1615, 0.0072], ["O", "1a", 0.3108, 0.2952, 0.1854], ["O", "1a", 0.49, 0.4953, 0.5197], ["O", "1a", 0.4903, 0.6258, 0.2096], ["O", "1a", 0.4902, 0.8055, 0.3403], ["O", "1a", 0.548, 0.8111, 0.8464], ["O", "1a", 0.5497, 0.1315, 0.6984], ["O", "1a", 0.5508, 0.9821, 0.5276], ["O", "1a", 0.7047, 0.2932, 0.1903], ["O", "1a", 0.7057, 0.1579, 0.0067], ["O", "1a", 0.7056, 0.4753, 0.8719], ["O", "1a", 0.7909, 0.6586, 0.5073], ["O", "1a", 0.7914, 0.7935, 0.19], ["O", "1a", 0.7919, 0.4749, 0.3724], ["O", "1a", 0.9449, 0.1382, 0.6816], ["O", "1a", 0.946, 0.8205, 0.8515], ["O", "1a", 0.9489, 0.9676, 0.5335]], "relaxed_in": "r²SCAN+U (U = 2.3 eV on Co and 1.7 eV on Mn)", "starting_structure": "a calculated one from the Materials Project"}, "ground_state": {"method": "r²SCAN+U", "program": "dft", "energy_above_hull_meV_per_atom": 0, "magnetic_order": "ferrimagnetic", "kind_of_order_is_decided_in_this_method": false}, "notes_on_the_results": {"notes": ["Those differ slightly, which adds to the error of any difference between the runs, and can by itself fail a check.", "It was stopped before it finished.", "The remaining notes are on the crystal's structure and ground state.", "The crystal's structure is within 0.1 Å of space group C2.", "The crystal's relaxation began in space group P321 with 48 atoms in the primitive cell, and didn't keep that symmetry.", "The magnetic order is undecided, since the lowest states are too close to rank with confidence."]}, "run_times": {"this_calculation": ["Drawing of randomly displaced supercells: 19 s on 4 vCPUs (AMD EPYC).", "PBEsol+U single point, 2 runs (48 atoms, 3×3×3 k-mesh, spin-polarised): 2.2 to 2.5 min each on 16 vCPUs (Intel Xeon).", "PBEsol+U search for the lowest filling of the orbitals (48 atoms, 8 k-points, spin-polarised, light settings): 5.6 min on 16 vCPUs (Intel Xeon).", "PBEsol+U relaxation, 2 runs (48 atoms, spin-polarised): 2.2 min (64 k-points, 2 steps) and 5.3 min (3×3×3 k-mesh, 8 steps) on 16 vCPUs.", "PBEsol+U single point with band energies, 2 runs (48 atoms, 64 k-points, spin-polarised): 2.1 min (bands at 60 k-points) and 2.6 min (bands at 106 k-points) on 16 vCPUs (AMD EPYC).", "PBEsol+U DFPT permittivity and Born charges with their ground state (48 atoms, 36 k-points, 4×4×4 k-mesh for the field's response in a reduced basis, spin-polarised): 35 min on 32 vCPUs (Intel Xeon).", "r²SCAN+U single point, 271 runs (spin-polarised): from 71 s (144 atoms, 2 k-points) to 53 min (240 atoms, 4 k-points) on 16 vCPUs, summing to 32 h.", "r²SCAN+U single point, with its SCF unconverged, 23 runs (spin-polarised): from 10 min (144 atoms, 2 k-points) to 2.6 h (240 atoms, 2 k-points) on 16 vCPUs, summing to 18 h.", "r²SCAN+U single point, 21 runs (spin-polarised): from 36 min (240 atoms, 1 k-point) to 4.3 h (240 atoms, 2 k-points) on 32 vCPUs (Intel Xeon), summing to 34 h.", "r²SCAN+U single point, 4 runs (192 atoms, 1 k-point, spin-polarised): 52 to 93 min each on 16 vCPUs (Intel Xeon), summing to 4.3 h.", "r²SCAN+U single point, unfinished, 3 runs (spin-polarised): from 5.0 h (240 atoms, 2 k-points) to 5.0 h (240 atoms, 1 k-point) on 16 vCPUs (Intel Xeon), summing to 15 h.", "Together these used 2230 vCPU-hours."]}}